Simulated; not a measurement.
{"series": "Ni(cyclo[CCHCHCHCH])* → Ni* + cyclo[CCHCHCHCH]*, on the clean faces of conductors", "what_changes": "the face", "about": "These values are gathered from the members' own records, and the series may have further members that aren't given here. A pair of members is compared in the methods that have both. The methods disagree on it if two put it in opposite orders, each by more than any stated margin, and it's otherwise too close to tell if one is within that margin. Signs are counted likewise. A percentage is null where the mean size is within the margin. Agreement between methods doesn't show that they're right.", "quantities": [{"quantity": "the reaction's energy, in eV", "methods_and_checks": ["Plane-wave PAW DFT. rev-vdW-DF2 made the structures and vibrations, from starts that learned potentials proposed, and r²SCAN+rVV10, optB88-vdW and RPBE are single points on those structures. optB88-vdW is close kin to rev-vdW-DF2, so their agreement shows little, and RPBE has no dispersion, so it binds large fragments too weakly. A star marks what is adsorbed. Each fragment is alone in its cell on a clean face, where a film that grows is crowded and rough. Energies are electronic, with no zero-point energy unless they say so. Against 9 binding energies of H, O and small molecules on Ru, Rh and Ir, derived from measurements, the mean absolute error was 0.33 eV (29% of the mean size) in rev-vdW-DF2, 0.49 (43%) in r²SCAN+rVV10, 0.33 (29%) in optB88-vdW and 0.29 (25%) in RPBE. In rev-vdW-DF2, all of them were too strong. RPBE's error is mostly that of NH₃ and two alkanes, which it binds too weakly or not at all. In rev-vdW-DF2, 7 differences between them of over 0.2 eV (0.61 on average) were 25% off, and 100% had the right sign. So rev-vdW-DF2 missed our pass mark (0.2 eV and 25%, with differences under 50% off and 85% right in sign). Trends between faces are barely tested. No measured case had a halogen, a precursor or a large ligand, or was on Mo or a compound. In all 26 whole reactions that were checked against tabulated enthalpies (of metal halides, carbonyls and RuO₄), all four methods put the way from the gaseous precursor to the film too far uphill, by a mean 1.6 to 1.9 eV a molecule (47% to 57% of the mean size). Their spread doesn't show this error, and how it's shared among the steps is unknown."], "members": [{"member": "Ni(111)", "note": "Ni(cyclo[CCHCHCHCH])* has a ring that lies on the slab, and holds its Ni by only one carbon, so it's well on the way to splitting.", "rev-vdW-DF2": 0.79, "r²SCAN+rVV10": 0.86, "optB88-vdW": 0.77, "RPBE": 0.7}, {"member": "NiAl(100)", "rev-vdW-DF2": 0.12, "r²SCAN+rVV10": 0.28, "optB88-vdW": 0.04, "RPBE": -0.04}, {"member": "NiAl(110)", "rev-vdW-DF2": 0.65, "r²SCAN+rVV10": 0.72, "optB88-vdW": 0.66, "RPBE": 0.87}, {"member": "NiSi(010)", "rev-vdW-DF2": -0.16, "r²SCAN+rVV10": -0.18, "optB88-vdW": -0.14, "RPBE": -0.02}, {"member": "NiSi(111)", "rev-vdW-DF2": 0.21, "r²SCAN+rVV10": 0.24, "optB88-vdW": 0.18, "RPBE": 0.15}, {"member": "NiSi₂(111)", "rev-vdW-DF2": 0.24, "r²SCAN+rVV10": 0.27, "optB88-vdW": 0.29, "RPBE": 0.32}, {"member": "Ni₂Al₃(10-11)", "rev-vdW-DF2": 0.49, "r²SCAN+rVV10": 0.84, "optB88-vdW": 0.36, "RPBE": 0.53}, {"member": "δ-Ni₂Si(100)", "note": "Ni(cyclo[CCHCHCHCH])* has a ring that lies on the slab, and holds its Ni by only one carbon, so it's well on the way to splitting.", "rev-vdW-DF2": 0.41, "r²SCAN+rVV10": 0.43, "optB88-vdW": 0.34, "RPBE": 0.25}], "agreement": {"margin": 0.05, "all methods but RPBE": {"on_each_member's_sign": {"agree": 7, "disagree": 0, "too_close_to_tell": 1}, "on_each_pair's_order": {"agree": 21, "disagree": 1, "too_close_to_tell": 6}}, "all methods": {"on_each_member's_sign": {"agree": 6, "disagree": 0, "too_close_to_tell": 2}, "on_each_pair's_order": {"agree": 19, "disagree": 3, "too_close_to_tell": 6}}, "r²SCAN+rVV10 against rev-vdW-DF2": {"on_each_member's_sign": {"agree": 8, "disagree": 0}, "on_each_pair's_order": {"agree": 23, "disagree": 1, "too_close_to_tell": 4}, "mean_difference": 0.0887, "mean_absolute_difference_as_percent_of_the_mean_size": 24.4, "mean_absolute_difference_in_changes_between_members_as_percent_of_their_mean_size": 33.5}, "optB88-vdW against rev-vdW-DF2": {"on_each_member's_sign": {"agree": 7, "disagree": 0, "too_close_to_tell": 1}, "on_each_pair's_order": {"agree": 25, "disagree": 0, "too_close_to_tell": 3}, "mean_difference": -0.0312, "mean_absolute_difference_as_percent_of_the_mean_size": 13.4, "mean_absolute_difference_in_changes_between_members_as_percent_of_their_mean_size": 19.5}, "RPBE against rev-vdW-DF2": {"on_each_member's_sign": {"agree": 6, "disagree": 0, "too_close_to_tell": 2}, "on_each_pair's_order": {"agree": 24, "disagree": 2, "too_close_to_tell": 2}, "mean_difference": 0.00125, "mean_absolute_difference_as_percent_of_the_mean_size": 30.9, "mean_absolute_difference_in_changes_between_members_as_percent_of_their_mean_size": 46.3}}}, {"quantity": "the barrier, as the rise from the reactants to the highest of them, the top and the products, in eV", "methods_and_checks": ["Plane-wave PAW DFT. rev-vdW-DF2 made the structures and vibrations, from starts that learned potentials proposed, and r²SCAN+rVV10, optB88-vdW and RPBE are single points on those structures. optB88-vdW is close kin to rev-vdW-DF2, so their agreement shows little, and RPBE has no dispersion, so it binds large fragments too weakly. A star marks what is adsorbed. Each fragment is alone in its cell on a clean face, where a film that grows is crowded and rough. Energies are electronic, with no zero-point energy unless they say so. Against 15 barriers of small molecules on Ru, Rh, Ir and NiAl, derived from measurements (three are those of functionals that match molecular beams, one of them RPBE), the mean absolute error was 0.41 eV (46% of the mean size) in rev-vdW-DF2, 0.50 (55%) in r²SCAN+rVV10, 0.35 (39%) in optB88-vdW and 0.16 (18%) in RPBE. On average rev-vdW-DF2 put the 7 from the gas 0.56 eV (77%) too low, the 5 splittings on the surface 0.29 eV (31%) too low and the 3 recombinations 0.28 eV (22%) too high. In rev-vdW-DF2, 29 differences between them of over 0.2 eV (0.87 on average) were 58% off, and 86% had the right sign. So rev-vdW-DF2 missed our pass mark (0.2 eV and 25%, with differences under 50% off and 85% right in sign). RPBE met it. Trends between faces are barely tested. No measured case had a halogen, a precursor or a large ligand, or was on Mo or a silicide. In all 26 whole reactions that were checked against tabulated enthalpies (of metal halides, carbonyls and RuO₄), all four methods put the way from the gaseous precursor to the film too far uphill, by a mean 1.6 to 1.9 eV a molecule (47% to 57% of the mean size). Their spread doesn't show this error, and how it's shared among the steps is unknown."], "members": [{"member": "Ni(111)", "note": "Ni(cyclo[CCHCHCHCH])* has a ring that lies on the slab, and holds its Ni by only one carbon, so it's well on the way to splitting. On a rigid slab the saddle has no imaginary mode, so its lowest one is left out of the rates.", "rev-vdW-DF2": 0.81, "r²SCAN+rVV10": 0.86, "optB88-vdW": 0.79, "RPBE": 0.78}, {"member": "NiAl(100)", "note": "On a rigid slab the saddle has no imaginary mode, so its lowest one is left out of the rates.", "rev-vdW-DF2": 0.47, "r²SCAN+rVV10": 0.61, "optB88-vdW": 0.41, "RPBE": 0.34}, {"member": "NiAl(110)", "note": "In DFT a rough band between a minimum of the reactants and one of the products showed no saddle above both, so the top is the highest minimum on it.", "rev-vdW-DF2": 0.96, "r²SCAN+rVV10": 1.02, "optB88-vdW": 0.96, "RPBE": 1.07}, {"member": "NiSi(010)", "note": "On a rigid slab the saddle has no imaginary mode, so its lowest one is left out of the rates.", "rev-vdW-DF2": 0.45, "r²SCAN+rVV10": 0.5, "optB88-vdW": 0.43, "RPBE": 0.58}, {"member": "NiSi(111)", "note": "The saddle's mode hardly changes the reacting Ni–C distance, so it's mainly another motion, such as a turn, a slide or an approach to the slab.", "rev-vdW-DF2": 0.93, "r²SCAN+rVV10": 1.13, "optB88-vdW": 0.84, "RPBE": 0.96}, {"member": "NiSi₂(111)", "note": "In DFT a rough band between a minimum of the reactants and one of the products showed no saddle above both, so the top is the highest minimum on it.", "rev-vdW-DF2": 0.64, "r²SCAN+rVV10": 0.77, "optB88-vdW": 0.66, "RPBE": 0.76}, {"member": "Ni₂Al₃(10-11)", "note": "The saddle's mode hardly changes the reacting Ni–C distance, so it's mainly another motion, such as a turn, a slide or an approach to the slab.", "rev-vdW-DF2": 1.46, "r²SCAN+rVV10": 1.75, "optB88-vdW": 1.39, "RPBE": 1.59}, {"member": "δ-Ni₂Si(100)", "note": "Ni(cyclo[CCHCHCHCH])* has a ring that lies on the slab, and holds its Ni by only one carbon, so it's well on the way to splitting. On a rigid slab the saddle has no imaginary mode, so its lowest one is left out of the rates.", "rev-vdW-DF2": 0.71, "r²SCAN+rVV10": 0.78, "optB88-vdW": 0.64, "RPBE": 0.64}], "agreement": {"margin": 0.05, "all methods but RPBE": {"on_each_member's_sign": {"agree": 8, "disagree": 0}, "on_each_pair's_order": {"agree": 24, "disagree": 1, "too_close_to_tell": 3}}, "all methods": {"on_each_member's_sign": {"agree": 8, "disagree": 0}, "on_each_pair's_order": {"agree": 23, "disagree": 3, "too_close_to_tell": 2}}, "r²SCAN+rVV10 against rev-vdW-DF2": {"on_each_member's_sign": {"agree": 8, "disagree": 0}, "on_each_pair's_order": {"agree": 25, "disagree": 0, "too_close_to_tell": 3}, "mean_difference": 0.124, "mean_absolute_difference_as_percent_of_the_mean_size": 15.4, "mean_absolute_difference_in_changes_between_members_as_percent_of_their_mean_size": 26.0}, "optB88-vdW against rev-vdW-DF2": {"on_each_member's_sign": {"agree": 8, "disagree": 0}, "on_each_pair's_order": {"agree": 24, "disagree": 0, "too_close_to_tell": 4}, "mean_difference": -0.0388, "mean_absolute_difference_as_percent_of_the_mean_size": 5.4, "mean_absolute_difference_in_changes_between_members_as_percent_of_their_mean_size": 12.5}, "RPBE against rev-vdW-DF2": {"on_each_member's_sign": {"agree": 8, "disagree": 0}, "on_each_pair's_order": {"agree": 24, "disagree": 1, "too_close_to_tell": 3}, "mean_difference": 0.0363, "mean_absolute_difference_as_percent_of_the_mean_size": 11.7, "mean_absolute_difference_in_changes_between_members_as_percent_of_their_mean_size": 31.9}}}]}